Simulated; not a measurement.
{"formula": "Pu2TcH6", "space_group": "Fm-3m", "property": "relaxed structure and formation energy", "method": {"name": "r²SCAN", "program": "dft", "known_error": "On compounds of Pa to Cm in our tests, with or without rVV10, it missed over 50 measured formation enthalpies by 0.07 to 0.08 eV per atom and 147 volumes by 2.2% on average."}, "notes": ["A learned potential took the relaxation's first steps, and DFT finished it. No distortion of lower symmetry was looked for, except any that an order of spins or orbitals brings, so the crystal may be unstable against one.", "The values with spin–orbit coupling rest on a further run, with no atom moved and the spins started along c. All the others leave it out. With Pa to Cm we haven't tested the coupling's effect on the formation energy against measurement, and it can differ much between functionals and between programs.", "The hull is built from a list of measured and predicted phases of these elements, in the same method. Most of those were relaxed by a learned potential and then loosely by DFT, which in a few left the potential's cell as it was.", "In our tests the cohesive energies of 22 transition metals missed by 0.4 eV per atom on average, and a compound carries its elements' errors in proportion.", "In our tests the cohesive energies of Th to Cm missed by up to 1 eV per atom.", "The density takes Tc's mass number as 98.", "The density takes Pu's mass number as 244.", "The states at the Fermi level are averaged over about 0.1 eV.", "The formation energy leaves out zero-point energy, which matters with so much hydrogen.", "Our list of phases has no other structure of this formula, so none was compared.", "A partly filled 5f shell has several states in r²SCAN, and a calculation can end in one that is up to 0.1 eV per atom above the lowest, with another gap and another ranking of the magnetic orders. In our tests, r²SCAN's volumes for metals with moments on plutonium ran from 6% too small to 10% too large.", "The moments on plutonium are the spins alone, without the orbital moment, which opposes the spin and is usually as large or larger. The real moments on plutonium, and their order, may be quite different, and in many such metals they vanish. With five 5f electrons plutonium's real moment is about 1 μB at most, and with six it is zero, so a larger spin here doesn't mean a larger real moment.", "DFT can miss strong correlation in the 5f bands of plutonium, so the real states at the Fermi level may be quite different.", "r²SCAN can give a metal moments that are too large, or that the real one lacks, and can choose the wrong order."], "caution": "Some of these results are doubtful; see the notes after them.", "structure": {"cell": {"a": 7.309}, "sites": [["Pu", "8c", 0.25, 0.25, 0.25], ["Tc", "4a", 0, 0, 0], ["H", "24e", 0.2443, 0, 0]], "relaxed_in": "r²SCAN", "before_relaxation": {"source": "a calculated one from the Alexandria database", "left_out_as_compressed": true, "compared_with": "the relaxed cell, which is over 3% larger"}}, "values": {"formation_energy_eV_per_atom": -0.506, "energy_above_hull_meV_per_atom": 20, "cohesive_energy_eV_per_atom": 3.48, "band_gap_eV": 0.0, "states_at_fermi_level_per_eV_per_atom": 1.06, "unenhanced_sommerfeld_coefficient_mJ_per_K2_per_mol_of_atoms": 2.5, "density_g_per_cm3": 10.07, "volume_Å3_per_atom": 10.85, "magnetic_order": "ferromagnetic", "kind_of_order_is_decided_in_this_method": false, "net_moment_μB_per_formula_unit": 11.0, "formation_energy_with_spin_orbit_eV_per_atom": -0.49, "band_gap_with_spin_orbit_eV": 0.0, "states_at_fermi_level_with_spin_orbit_per_eV_per_atom": 0.66, "dimensions_of_bonding": 3, "is_polar": false, "nearest_neighbours_Å": {"Tc–H": 1.79, "Pu–H": 2.58}, "neighbours": {"Pu": "12 H at 2.58 Å and 4 Tc at 3.17 Å [PuH₁₂ cuboctahedron]", "Tc": "6 H at 1.79 Å and 8 Pu at 3.17 Å [TcH₆ octahedron]", "H": "1 Tc at 1.79 Å and 4 Pu at 2.58 Å"}, "shortest_distances_of_other_pairs_Å": {"Pu–Pu": 3.65}, "lowest_mixture_of_other_formulas": [{"formula": "PuH3", "space_group": "P6_3/mmc", "share_of_atoms": 0.889, "formation_energy_eV_per_atom": -0.592, "structure_is_from": "the Materials Project"}, {"formula": "Tc", "share_of_atoms": 0.111}], "energy_above_that_mixture_meV_per_atom": 20}, "notes_on_the_results": {"notes": ["Opposed spins lay about as low or lower in the rougher runs, and that order may not have been relaxed in the structure by which parallel spins then gained, so the kind of order isn't decided.", "Through its 12 H, Pu shares faces with 6 Pu and 4 Tc, and corners with 12 Pu. Through its 6 H, Tc shares faces with 8 Pu.", "The formation energy is relative to distorted δ-Pu (not its usual form, antiferromagnetic in r²SCAN, unlike the real metal), hcp Tc and H₂ molecules.", "Technetium and plutonium have no stable isotopes, so this crystal is radioactive.", "Spin–orbit coupling's change in the states at the Fermi level is so large that it may come from a sharp peak in the density of states, and is then unreliable."]}, "run_times": {"relaxation_and_ground_state": ["The learned potential PET-OMat, first guess at the structure, which DFT may not use (9 atoms): 8 s on 4 vCPUs (Intel Xeon).", "r²SCAN single point, 5 runs (9 atoms, spin-polarised): from 11 s (8×8×8 k-mesh, light settings) to 62 s (10×10×10 k-mesh) on 4 vCPUs (Intel Xeon), summing to 2.9 min.", "r²SCAN single point, 9 runs (18 atoms, spin-polarised): from 10 s (256 k-points, light settings) to 44 s (512 k-points) on 16 vCPUs, summing to 2.9 min.", "r²SCAN relaxation (9 atoms, 432 k-points, spin-polarised, 6 steps): 93 s on 4 vCPUs (Intel Xeon).", "r²SCAN relaxation, 2 runs (18 atoms, spin-polarised, 5 steps): 48 s (245 k-points) and 63 s (192 k-points) on 16 vCPUs (Intel Xeon).", "r²SCAN single point with band energies, 2 runs (9 atoms, 10×10×10 k-mesh, spin-polarised): 21 s (bands at 24 k-points) and 30 s (bands at 215 k-points) on 16 vCPUs (Intel Xeon).", "r²SCAN single point with band energies (9 atoms, 10×10×10 k-mesh, bands at 7 k-points, spin-polarised): 63 s on 4 vCPUs (Intel Xeon).", "r²SCAN single point with density of states (9 atoms, 6×6×6 k-mesh, 12×12×12 k-mesh for the density of states, spin-polarised): 10 s on 16 vCPUs (Intel Xeon).", "r²SCAN+SOC single point with density of states (9 atoms, 6×6×6 k-mesh, 12×12×12 k-mesh for the density of states): 75 s on 16 vCPUs (Intel Xeon).", "Together these used 2.2 vCPU-hours."]}}